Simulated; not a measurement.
{"formula": "BaGaAl", "space_group": "C2", "property": "orbital make-up of the electronic states", "method": {"name": "r²SCAN, with Löwdin's projections of the states", "program": "our DFT code", "known_error": "In our tests on 61 crystals, our DFT code and VASP agreed within 0.05 eV on a centre and 1 point on a share nine times in ten, but another choice of orbitals often changes a share by 10 to 60% of itself, and typically moves a centre by 0.1 eV, or by 0.3 for an early metal's d and 0.7 for a metal's p."}, "notes": ["Our DFT code projects the states on free atoms' orbitals, made orthogonal by Löwdin's method, and our own script averages over energy, so counts and shares are approximate.", "A shell's centre is the mean energy of the middle 80% of its filled states, over all its element's atoms, and its marks are the means around their 10% and 90% points. Its count includes its share of the bonds, so a formally empty shell has one too.", "Energies are from the Fermi level, and states are counted down to −17 eV. A shell may have gaps between its marks, so its centre is a mean and needn't be a level. Weight in a distant band can pull a mark far out, and the centre too.", "Densities of states are of both spins, and are converged to about 5%, except beside narrow peaks and in dips. Those at the Fermi level are averaged over about 0.1 eV, so beside a steep edge they take in its tail.", "The rest of the states lies in shells that aren't named, such as most elements' outer s, or in no orbital, as between the atoms. Most metals' empty p shells aren't projected on, so their neighbours' counts and shares take in part of that weight.", "The empty d shell of Ba is projected on for the shares, and not for the counts.", "The d shell of Ba is wide enough to take in part of the neighbours' states, so its weight at the Fermi level can be too high.", "These states are calculated without spin–orbit coupling, which would split Ba 5p."], "caution": "The crystal's structure or ground state is in some doubt; see the notes after the results.", "structure": {"cell": {"a": 8.238, "b": 10.431, "c": 4.492, "beta": 113.86}, "sites": [["Ba", "2a", 0, 0, 0], ["Ba", "2b", 0, 0.3812, 0.5], ["Ga", "4c", 0.1622, 0.6277, 0.2279], ["Al", "4c", 0.1605, 0.7435, 0.7285]], "relaxed_in": "r²SCAN", "starting_structure": "a calculated one from the Alexandria database"}, "values": {"filled_shells": {"Ba 5p": {"electrons_per_atom": 5.9, "centre_eV": -14.09, "lower_mark_eV": -14.4, "upper_mark_eV": -13.8}, "Ga 4s": {"electrons_per_atom": 1.2, "centre_eV": -6.15, "lower_mark_eV": -8.8, "upper_mark_eV": -2.3}, "Ga 4p": {"electrons_per_atom": 2.6, "centre_eV": -2.4, "lower_mark_eV": -7.0, "upper_mark_eV": -0.7}, "Al 3p": {"electrons_per_atom": 2.5, "centre_eV": -2.48, "lower_mark_eV": -7.8, "upper_mark_eV": -0.6}}, "states_at_the_fermi_level_per_eV_per_atom": 0.27, "mean_states_per_eV_per_atom_in_ranges_from_the_fermi_level": {"−1.5 to 0 eV": 0.5, "−0.3 to 0 eV": 0.31, "0 to 0.3 eV": 0.3, "0 to 1.5 eV": 0.51}, "shares_at_the_fermi_level_percent": {"Ba 5d": 38, "Al 3p": 27, "Ga 4p": 26, "Ga 4s": 2, "the rest": 7}, "states_at_the_fermi_level_per_eV_per_atom_of_its_element": {"Ba 5d": 0.32, "Ga 4s": 0.014, "Ga 4p": 0.21, "Al 3p": 0.22}}, "ground_state": {"method": "r²SCAN", "program": "our DFT code", "energy_above_hull_meV_per_atom": 55, "magnetic_order": "none"}, "notes_on_the_results": {"notes": ["Within 1.5 eV of the Fermi level the density of states, per eV and atom and averaged over about 0.1 eV, is highest (0.84) at −1.05 eV. It stays above half of that from −2.33 to −0.68 eV, which reaches beyond those 1.5 eV. Within 1.5 eV of the Fermi level it is lowest (0.27) at the Fermi level.", "The remaining notes are on the crystal's structure and ground state.", "The crystal lies 55 meV per atom above another structure of this formula, one from Alexandria in space group P4/nmm."]}, "run_times": {"this_property": ["Our DFT code, r²SCAN single point with density of states, 2 runs (6 atoms, 324 k-points, 1,936-point k-mesh for the density of states): 25 to 61 s each on 16 vCPUs.", "Of these, the runs added for the analysis of the shells (methods run: r²SCAN) used 6.7 vCPU-minutes.", "Of these, the runs added for the analysis of the Fermi level (methods run: r²SCAN) used 16 vCPU-minutes.", "A calculation may also rest on runs that weren't added for it."]}}